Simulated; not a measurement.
{"formula": "KNaFe2Br8", "space_group": "P-3", "property": "altermagnetism and spin splitting", "method": {"name": "r²SCAN+U+rVV10 (U = 2.5 eV on Fe)", "program": "dft", "known_error": "Its classing of a given order agreed with a second analysis for all 137 antiferromagnets in our tests, so it is as sure as the calculated order and structure."}, "notes": ["These values belong to the calculated collinear order, which may well not be the real one, and another order would have others.", "The remaining notes are on the crystal's structure and ground state.", "In our tests on five chlorides and bromides, the gap in r²SCAN with a U was up to 1.5 eV too narrow.", "r²SCAN+U+rVV10 can choose the wrong magnetic order, or give one to a crystal that really has none."], "caution": "The crystal's structure or ground state is in some doubt; see the notes after the results.", "values": {"is_altermagnet": false, "largest_spin_moment_within_a_sphere_μB": 3.89}, "structure": {"cell": {"a": 6.713, "c": 9.742}, "sites": [["K", "1a", 0, 0, 0], ["Na", "1b", 0, 0, 0.5], ["Fe", "2d", "1/3", "2/3", 0.2435], ["Br", "2d", "1/3", "2/3", 0.0027], ["Br", "6g", -0.0051, 0.3349, 0.3145]], "relaxed_in": "r²SCAN+U+rVV10 (U = 2.5 eV on Fe)", "starting_structure": "a calculated one from the Alexandria database"}, "ground_state": {"method": "r²SCAN+U+rVV10", "program": "dft", "energy_above_hull_meV_per_atom": 24, "magnetic_order": "antiferromagnetic"}, "notes_on_the_results": {"notes": ["In the calculated order, spins are opposed in 2/3 of the Fe–Fe pairs at 6.13 Å and in 2/3 at 6.32 Å. The real crystal's pattern can be another.", "It isn't an altermagnet, since a translation takes one spin's atoms to the other's, which makes the two spins' bands the same at every k-point. None of the orders that were searched is one.", "The remaining notes are on the crystal's structure and ground state.", "In its magnetic order, a distortion shifts atoms by up to 0.01 Å, which is averaged out in the structure that is given."]}}